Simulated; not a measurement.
{"formula": "Ba4Ge5Si2", "space_group": "P2/m", "property": "Bader charges", "method": {"name": "r²SCAN, with Bader's analysis of the density", "program": "our DFT code", "known_error": "In our tests on over 100 crystals, our DFT code's and VASP's mean charges of an element differed by 0.01 e in the median, and by about 0.3 e at most, in perchlorates, where our DFT code's match a calculation with all the electrons."}, "notes": ["Sites are numbered by element in the order of the structure's list, and are given only where an element's atoms differ by 0.05 e or more.", "A Bader charge is not an oxidation state: in a salt it's usually smaller, and in an alloy it also counts how the atoms share the space.", "Our own script averages the atoms' charges, and gives any maximum of the density on a bond between two like atoms of a non-metal or metalloid to those atoms.", "Electrons between the atoms, as in an electride, count as an atom's unless the density has a maximum there."], "values": {"mean_charges_e": {"Ba": 1.19, "Ge": -0.75, "Si": -0.52}, "charges_of_unlike_sites_e": {"Ba1": 1.22, "Ba2": 1.17, "Ge1": -0.6, "Ge2": -0.78, "Ge3": -0.79}, "mean_basin_volumes_Å3": {"Ba": 28.3, "Ge": 29.3, "Si": 25.5}}, "structure": {"cell": {"a": 7.445, "b": 5.079, "c": 8.241, "beta": 93.54}, "sites": [["Ba", "2m", 0.2287, 0, 0.3568], ["Ba", "2m", 0.27, 0, 0.8664], ["Ge", "1b", 0, 0.5, 0], ["Ge", "2n", 0.0931, 0.5, 0.6367], ["Ge", "2n", 0.3948, 0.5, 0.1197], ["Si", "2n", 0.4213, 0.5, 0.6198]], "relaxed_in": "r²SCAN", "starting_structure": "a calculated one from the Alexandria database"}, "ground_state": {"method": "r²SCAN", "program": "our DFT code", "energy_above_hull_meV_per_atom": 92, "magnetic_order": "none"}, "run_times": {"this_property": ["Our DFT code, r²SCAN single point with Bader charges (11 atoms, 280 k-points): 16 s on 16 vCPUs (AMD EPYC)."]}}